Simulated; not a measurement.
{"reaction": "PH2Cl → PH + HCl", "what": "Reductive elimination of H–Cl from chlorophosphine, in the gas", "about": "Each species is calculated as one uncharged molecule in vacuum, in its lowest form found, whatever its form in a real solid, liquid or vapour. Molecules are chosen to fill series, and some have never been made.", "series": ["Reductive elimination of H–Cl from MH2Cl, in the gas", "Reductive elimination of H–X from PH2X, in the gas"], "method": {"program": "The DFT code, in Gaussian basis sets, with all electrons and scalar relativity (X2C).", "structures": "Shapes, conformers and spins were searched with the learned potential OrbMol-v2. The lowest few of each spin were then relaxed in PBE0-D3(BJ), which also gave the harmonic vibrations. That used x2c-TZVPPall on C and H, and the energies' basis on other atoms.", "energies": "Single points on those structures, each with a search for lower electronic states, in x2c-TZVPPall (quadruple zeta from K on) with added diffuse functions, and with no counterpoise correction. Open shells are unrestricted, and so is a singlet where that lowers it. Each species has the spin that is lowest in ωB97M-V, which is the main method. ωB97M(2) is a double hybrid.", "CCSD(T)": "On restricted Hartree–Fock orbitals, in x2c-TZVPPall, plus MP2's change on going to x2c-QZVPPall with added diffuse functions. Hf to Hg instead have cc-pwCVTZ-PP and cc-pwCVQZ-PP, with core potentials. The valence is correlated, with any shells just under it, and the rest is frozen. It isn't extrapolated to a complete basis.", "thermal_terms": "An ideal gas at 1 bar, of rigid rotors with PBE0-D3(BJ)'s unscaled harmonic vibrations. The entropy of modes under about 100 cm⁻¹ is damped by Grimme's formula. Only one conformer counts, so entropies and free energies of floppy molecules are rough. All the methods share these terms, and the spin–orbit shift.", "charges_and_bond_orders": "Intrinsic charges and spin populations come from the DFT code's own form of intrinsic atomic orbitals, and bond orders are Wiberg–Mayer indices in similar orbitals.", "spin_orbit_coupling": "Only degenerate radicals' first-order lowering is counted, from their PBE0 orbitals, or for a free atom from the DFT code's built-in PBE atom."}, "check_against_measurements": "This reaction counts as unchecked, as the check had too few cases like it. On 16 measured enthalpies of reductive elimination (of H2, CH4, SiH4 or a halogen, mostly from groups 13 and 14), ωB97M-V is off by a mean of 11 kJ/mol (3.7%), and passes the marks that were set beforehand.", "check_of_the_search": "Of 139 random reactions that were searched again, with 2.5 times the effort and other random starts, 0 of 263 species and 2 of 32 saddles came out over 4 kJ/mol lower. The largest fall in a barrier was 41 kJ/mol (13%). The reaction enthalpies moved by a mean of 0.1 kJ/mol (0.04%). That leaves out 1 whose repeat hadn't ended.", "products_less_reactants": {"enthalpy_at_298_K_kJ_per_mol": {"ωB97M-V": 227.6, "PBE0-D3(BJ)": 218.6, "r²SCAN-D4": 213.3, "ωB97M(2)": 218.0, "CCSD(T)": 207.8}, "agreement": "The 5 values agree on its sign. They span 20 kJ/mol, or 9% of ωB97M-V's.", "its_parts_kJ_per_mol": {"ωB97M-V electronic energy": 237.6, "spin–orbit shift": 0.0, "PBE0-D3(BJ) zero-point energy": -16.5, "heating to 298 K": 6.5}, "PBE0-D3(BJ)_entropy_at_298_K_J_per_mol_K": 127, "ωB97M-V_Gibbs_energy_at_1_bar_kJ_per_mol": {"298 K": 190, "500 K": 164, "700 K": 137}, "D3(BJ)_dispersion's_part_of_PBE0's_value_kJ_per_mol": 4.2}, "barrier": {"path": "One step, in the reactant's spin, in which a hydrogen moves from the centre to the ligand, which leaves. No other mechanism was searched, and one may be faster. No saddle in the product's spin was searched, nor the crossing to it, so the real rate may be higher or lower by powers of ten.", "search": "It's the lowest found in 24 tries with the learned potential OrbMol-v2, refined in ωB97M-V. It was followed downhill to both sides in ωB97M-V too.", "check_against_measurements": "This reaction counts as unchecked, as the check had too few cases like it. A check on 9 measured activation energies (of β-hydride elimination from alkyls of B, Al and Ga, and of the decay of SiH4, Si2H6 and GeH4) missed its marks, as only 5 gave a saddle in PBE0. With ωB97M-V added for such saddles, 9 of the same cases give one, and ωB97M-V is off by a mean of 10 kJ/mol (6.3%), and most on Si2H6, whose saddle lies under its products. Its changes between like molecules are 83% off, and too few are clear for a verdict.", "notes": ["PBE0-D3(BJ) gave no saddle here that could be followed down to both sides, so for this barrier the structures and vibrations of the saddle and the reactants are ωB97M-V's.", "The saddle is a singlet, and leads to products of that spin or to their complex. Reaching the triplet product needs a change of spin, and a saddle in that spin may lie lower."], "from_the_separate_reactants_to_the_saddle_without_tunnelling": {"enthalpy_at_298_K_kJ_per_mol": {"ωB97M-V": 285.7, "PBE0-D3(BJ)": 286.8, "r²SCAN-D4": 284.5, "ωB97M(2)": 288.4, "CCSD(T)": 285.2}, "agreement": "The 5 values agree on its sign. They span 4 kJ/mol, or 1% of ωB97M-V's.", "its_parts_kJ_per_mol": {"ωB97M-V electronic energy": 295.0, "spin–orbit shift": 0.0, "ωB97M-V zero-point energy": -10.8, "heating to 298 K": 1.5}, "ωB97M-V_entropy_at_298_K_J_per_mol_K": 17, "ωB97M-V_Gibbs_energy_at_1_bar_kJ_per_mol": {"298 K": 281, "500 K": 277, "700 K": 274}, "D3(BJ)_dispersion's_part_of_PBE0's_value_kJ_per_mol": -0.2}, "saddle_in_ωB97M-V_with_PBE0's_charges_and_orders": {"imaginary_wavenumber_cm⁻¹": 626, "breaking": [{"bond": "P–H", "length_Å": 2.248, "order": 0.1}, {"bond": "P–Cl", "length_Å": 2.422, "order": 0.51}], "forming": [{"bond": "Cl–H", "length_Å": 1.307, "order": 0.83}], "moving_hydrogen's_intrinsic_charge_e": 0.27, "centre's_intrinsic_charge_e": -0.22, "atoms_Å": "P 0.000 0.000 0.000; H 1.551 -1.467 0.703; H 0.897 1.014 0.421; Cl 0.881 -1.336 1.817"}}, "rates": {"method": "Transition-state theory for this one path, with no tunnelling or recrossing. It's capped where the step or its reverse would outrun the collisions of hard spheres 5 Å across. No saddle in the product's spin was searched, nor the crossing to it, so the real rate may be higher or lower by powers of ten. It's the forward rate alone, in the high-pressure limit, so a small molecule at a reactor's pressure can be far slower, and a surface far faster. The rates aren't checked against measurements, and an error of 10 kJ/mol changes one 8-fold at 300 °C. The methods share their entropies, whose error can be tenfold too, and isn't in the spread.", "200 °C": {"log10_of_the_rate_per_s": {"ωB97M-V": -17.7, "PBE0-D3(BJ)": -17.8, "r²SCAN-D4": -17.5, "ωB97M(2)": -18.0, "CCSD(T)": -17.6}, "spread_across_methods_in_powers_of_ten": 0.4, "in_ωB97M-V": {"set_by": "the saddle", "ΔH_kJ_per_mol": 286, "log10_of_the_prefactor_of_exp(−ΔH/RT)_per_s": 13.9}}, "300 °C": {"log10_of_the_rate_per_s": {"ωB97M-V": -12.1, "PBE0-D3(BJ)": -12.2, "r²SCAN-D4": -12.0, "ωB97M(2)": -12.3, "CCSD(T)": -12.0}, "spread_across_methods_in_powers_of_ten": 0.4, "in_ωB97M-V": {"set_by": "the saddle", "ΔH_kJ_per_mol": 286, "log10_of_the_prefactor_of_exp(−ΔH/RT)_per_s": 14.0}}, "400 °C": {"log10_of_the_rate_per_s": {"ωB97M-V": -8.1, "PBE0-D3(BJ)": -8.2, "r²SCAN-D4": -8.0, "ωB97M(2)": -8.3, "CCSD(T)": -8.1}, "spread_across_methods_in_powers_of_ten": 0.3, "in_ωB97M-V": {"set_by": "the saddle", "ΔH_kJ_per_mol": 286, "log10_of_the_prefactor_of_exp(−ΔH/RT)_per_s": 14.1}}}, "species": [{"species": "PH2Cl", "name": "chlorophosphine", "formula": "H2ClP", "spin": "singlet", "starts_relaxed": {"by the learned potential": 16, "by DFT, until clearly higher": 3}, "in_PBE0-D3(BJ)": {"bonds_to_the_centre": [{"ligand": "H", "count": 2, "distances_Å": {"P–H": 1.421}, "bond_order": 0.97, "relaxed_force_constant_N_per_m": 328, "ligand's_intrinsic_charge_e": 0.01}, {"ligand": "Cl", "count": 1, "distances_Å": {"P–Cl": 2.064}, "bond_order": 0.93, "relaxed_force_constant_N_per_m": 263, "ligand's_intrinsic_charge_e": -0.28}], "angles_degrees": {"Cl–P–H": [97], "H–P–H": [92]}, "centre's_charge_e": {"intrinsic": 0.27, "Bader": 1.59}, "dipole_moment_D": 1.44, "highest_filled_level_eV": -7.74, "orbital_gap_eV": 6.54, "zero_point_energy_kJ_per_mol": 48.6, "entropy_at_298_K_J_per_mol_K": 256, "strongest_harmonic_infrared_bands_[cm⁻¹,km/mol]": [[518, 54], [865, 20], [1110, 14], [2388, 43], [2398, 46]], "atoms_Å": "P 0.000 0.000 0.000; H 1.213 -0.597 -0.437; H 0.628 1.262 0.179; Cl 0.121 -0.614 1.967"}}, {"species": "PH", "name": "phosphorus monohydride", "formula": "HP", "spin": "triplet", "⟨S²⟩_in_ωB97M-V": 2.004, "spins_tried": ["singlet", "triplet"], "starts_relaxed": {"by the learned potential": 18, "by DFT, until clearly higher": 2}, "in_PBE0-D3(BJ)": {"bonds_to_the_centre": [{"ligand": "H", "count": 1, "distances_Å": {"P–H": 1.427}, "bond_order": 1.0, "relaxed_force_constant_N_per_m": 323, "ligand's_intrinsic_charge_e": 0.02}], "centre's_charge_e": {"intrinsic": -0.02, "Bader": 0.52}, "centre's_intrinsic_spin_population": 2.04, "dipole_moment_D": 0.44, "highest_filled_level_eV": -7.4, "orbital_gap_eV": 4.52, "zero_point_energy_kJ_per_mol": 14.2, "entropy_at_298_K_J_per_mol_K": 196, "strongest_harmonic_infrared_bands_[cm⁻¹,km/mol]": [[2372, 63]], "atoms_Å": "P 0.000 0.000 0.000; H -0.622 0.498 1.184"}}, {"species": "HCl", "name": "hydrogen chloride", "formula": "HCl", "smiles": "Cl", "spin": "singlet"}], "run_times": ["search over shapes, conformers and spins, with the learned potential OrbMol-v2, 3 runs (2 to 4 atoms): 9 to 26 s each on 4 vCPUs (AMD EPYC).", "PBE0-D3(BJ) relaxations and vibrations, in the DFT code, 3 runs (2 to 4 atoms): 4 to 42 s each on 4 vCPUs (AMD EPYC).", "single points in four functionals, with PBE0's charges and bond orders, in the DFT code, 5 runs (2 to 4 atoms): 8 to 42 s each on 4 vCPUs (AMD EPYC).", "CCSD(T) in a triple-zeta basis, and MP2 in a quadruple-zeta one, in the DFT code, 5 runs (2 to 4 atoms): 3 to 16 s each on 4 vCPUs (AMD EPYC).", "search for the saddle point, with the learned potential OrbMol-v2 (4 atoms): 43 s on 4 vCPUs (AMD EPYC).", "PBE0-D3(BJ) saddle search and vibrations, in the DFT code (4 atoms): 100 s on 4 vCPUs (AMD EPYC).", "ωB97M-V saddle search, relaxations and vibrations, in the DFT code (4 atoms): 165 s on 4 vCPUs (AMD EPYC)."]}